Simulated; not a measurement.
{"formula": "C12H12ClNO2S3", "space_group": "P-1", "property": "relaxed structure and formation energy", "method": {"name": "r²SCAN+rVV10", "program": "dft", "known_error": "On molecular and organic crystals with hydrogen in our tests, none with a Hubbard U, it put 14 formation energies 0.1 eV per atom below their measured enthalpies, and made volumes 5% too small, on average. Its competing phases and elements may have used any of our builds. Put on one zero, their energies agreed within 0.13 meV per atom in nine of ten, but about one magnetic run in fifty ended in another state."}, "notes": ["The hull is built from a list of measured and predicted phases of these elements, in the same method. Most of those were relaxed by a learned potential and then loosely by DFT, which in a few left the potential's cell as it was.", "The formation energy leaves out zero-point energy, which matters with so much hydrogen, and in our tests those of compounds rich in N–H bonds lay 0.06 to 0.19 eV per atom below their measured enthalpies.", "The cohesive energy is relative to free atoms, and not to free molecules.", "An organic compound can lie far above the hull and still keep, since its bonds change only over high barriers.", "The groups are judged by their atoms' distances, and leave out bonds to metals.", "A label such as C1 counts that element's sites, in the structure's order.", "The formation energy is relative to graphite, H₂ molecules, O₂ molecules, N₂ molecules, orthorhombic S₈ and Cl₂ molecules.", "Our list of phases has no other structure of this formula, so none was compared."], "caution": "Some of these results are doubtful; see the notes after them.", "structure": {"cell": {"a": 4.361, "b": 12.145, "c": 13.338, "alpha": 92.4, "beta": 95.84, "gamma": 95.81}, "sites": [["C", "2i", 0.0224, 0.1491, 0.0888], ["C", "2i", 0.0339, 0.4294, 0.8376], ["C", "2i", 0.0661, 0.9528, 0.8706], ["C", "2i", 0.0797, 0.0156, 0.2189], ["C", "2i", 0.0844, 0.2051, 0.5769], ["C", "2i", 0.0975, 0.7391, 0.0645], ["C", "2i", 0.1, 0.3708, 0.4463], ["C", "2i", 0.1385, 0.8265, 0.006], ["C", "2i", 0.2634, 0.22, 0.1427], ["C", "2i", 0.2876, 0.7374, 0.163], ["C", "2i", 0.3184, 0.0875, 0.2697], ["C", "2i", 0.4111, 0.1895, 0.2325], ["H", "2i", 0.0087, 0.9366, 0.2483], ["H", "2i", 0.1521, 0.6384, 0.5675], ["H", "2i", 0.1679, 0.8072, 0.43], ["H", "2i", 0.1837, 0.1791, 0.6493], ["H", "2i", 0.1772, 0.1623, 0.515], ["H", "2i", 0.1918, 0.4547, 0.4311], ["H", "2i", 0.2003, 0.31, 0.4005], ["H", "2i", 0.2534, 1.0087, 0.91], ["H", "2i", 0.2925, 0.6308, 0.2845], ["H", "2i", 0.3206, 0.8894, 0.0385], ["H", "2i", 0.341, 0.2999, 0.1158], ["H", "2i", 0.3994, 0.7564, 0.7272], ["O", "2i", 0.4459, 0.6376, 0.4089], ["O", "2i", 0.4959, 0.8073, 0.198], ["N", "2i", 0.1937, 0.6434, 0.2118], ["S", "2i", 0.1613, 0.3807, 0.9547], ["S", "2i", 0.1774, 0.548, 0.7984], ["S", "2i", 0.2015, 0.351, 0.5773], ["Cl", "2i", 0.5072, 0.0492, 0.3816]], "relaxed_in": "r²SCAN+rVV10", "before_relaxation": {"source": "a measured one from the Crystallography Open Database", "space_group": "P-1", "cell": {"a": 4.406, "b": 12.326, "c": 13.399, "alpha": 91.81, "beta": 96.03, "gamma": 96.67}, "sites": [["C", "2i", 0.0194, 0.1504, 0.0887], ["C", "2i", 0.0345, 0.4295, 0.8379], ["C", "2i", 0.0678, 0.9513, 0.8717], ["C", "2i", 0.076, 0.0175, 0.2176], ["C", "2i", 0.0879, 0.2065, 0.5754], ["C", "2i", 0.099, 0.7378, 0.0641], ["C", "2i", 0.1075, 0.3714, 0.4465], ["C", "2i", 0.1418, 0.8248, 0.0064], ["C", "2i", 0.2557, 0.2207, 0.1427], ["C", "2i", 0.2912, 0.7359, 0.1627], ["C", "2i", 0.3111, 0.0885, 0.2686], ["C", "2i", 0.4034, 0.1899, 0.2325], ["H", "2i", 0.0143, 0.9485, 0.2435], ["H", "2i", 0.1167, 0.6388, 0.5688], ["H", "2i", 0.1371, 0.8069, 0.4343], ["H", "2i", 0.1635, 0.1776, 0.6394], ["H", "2i", 0.1721, 0.17, 0.5203], ["H", "2i", 0.1876, 0.4458, 0.4313], ["H", "2i", 0.1972, 0.3187, 0.4056], ["H", "2i", 0.2294, 0.9998, 0.9072], ["H", "2i", 0.276, 0.632, 0.267], ["H", "2i", 0.3048, 0.8788, 0.0323], ["H", "2i", 0.3163, 0.2903, 0.1179], ["H", "2i", 0.4345, 0.7623, 0.7315], ["O", "2i", 0.4436, 0.6381, 0.4094], ["O", "2i", 0.4974, 0.8041, 0.1975], ["N", "2i", 0.1927, 0.6416, 0.211], ["S", "2i", 0.1614, 0.3812, 0.9551], ["S", "2i", 0.1844, 0.5461, 0.7986], ["S", "2i", 0.2065, 0.3502, 0.5768], ["Cl", "2i", 0.4984, 0.0499, 0.3806]]}}, "values": {"formation_energy_eV_per_atom": -0.147, "energy_above_hull_meV_per_atom": 237, "cohesive_energy_eV_per_atom": 4.71, "band_gap_eV": 1.8, "gap_is_direct": false, "least_direct_gap_eV": 1.94, "density_g_per_cm3": 1.59, "volume_Å3_per_atom": 11.26, "magnetic_order": "none", "covalent_groups_of_non_metals_per_formula_unit": {"C10H6ClNOS2": 1, "C2H6OS": 1}, "dimensions_of_bonding": 0, "is_polar": false, "nearest_neighbours_Å": {"H–N": 1.04, "C–H": 1.08, "C–O": 1.22, "C–C": 1.35, "C–N": 1.36, "O–S": 1.52, "C–S": 1.64, "C–Cl": 1.73}, "neighbours": {"C1": "3 C (1 at 1.40, 1 at 1.41 and 1 at 1.44 Å)", "C2": "1 N at 1.36 Å and 2 S at 1.64 and 1.75 Å", "C3, C4, C8, C9 and C12": "1 H at 1.08 to 1.09 Å and 2 C at 1.35 to 1.44 Å (C–C–C 119 to 131°)", "C5 and C7": "3 H at 1.09 Å and 1 S at 1.79 Å", "C6": "2 C at 1.35 and 1.48 Å (120° apart) and 1 S at 1.74 Å", "C10": "1 O at 1.22 Å, 1 N at 1.38 Å and 1 C at 1.48 Å", "C11": "2 C at 1.39 Å (121° apart) and 1 Cl at 1.73 Å", "H1, H2, H3, H4, H5, H6, H7, H8, H10, H11 and H12": "1 C at 1.08 to 1.09 Å", "H9": "1 N at 1.04 Å, facing 1 O at 1.72 Å (N–H···O 169°)", "O1": "1 S at 1.52 Å", "O2": "1 C at 1.22 Å", "N": "1 H at 1.04 Å and 2 C at 1.36 and 1.38 Å (C–N–C 118°)", "S1": "2 C at 1.74 and 1.75 Å (92° apart)", "S2": "1 C at 1.64 Å", "S3": "1 O at 1.52 Å and 2 C at 1.79 Å", "Cl": "1 C at 1.73 Å"}, "lowest_mixture_of_other_formulas": [{"formula": "C", "share_of_atoms": 0.355}, {"formula": "H2O", "space_group": "R-3", "share_of_atoms": 0.194, "formation_energy_eV_per_atom": -1.067, "structure_is_from": "the Materials Project"}, {"formula": "NH4Cl", "space_group": "P-43m", "share_of_atoms": 0.194, "formation_energy_eV_per_atom": -0.706, "structure_is_from": "the Materials Project"}, {"formula": "CH4", "space_group": "I-43m", "share_of_atoms": 0.161, "formation_energy_eV_per_atom": -0.258, "structure_is_from": "the Materials Project"}, {"formula": "S", "share_of_atoms": 0.097}], "energy_above_that_mixture_meV_per_atom": 237}, "measured": ["Measured at 100 K: a = 4.406 Å, b = 12.326 Å, c = 13.399 Å, α = 91.81°, β = 96.03° and γ = 96.67° (Barakat et al., Zeitschrift für Kristallographie - New Crystal Structures, 2016; COD 8106863). The relaxed volume is 2.8% smaller. In the measured cell, the relaxed fractional coordinates put every atom but H within 0.05 Å of its measured place, and every H within 0.24 Å. A measured place of H is often rough, above all where it was found with X-rays, which hardly see H and put it too near the atom that it is bonded to."], "notes_on_the_results": {"notes": ["DFT reaches this structure both by itself and after a learned potential has taken the relaxation's first steps. No distortion of lower symmetry was looked for, except any that an order of spins or orbitals brings, so the crystal may be unstable against one.", "The strongest bonds, judged by their lengths, form separate C₁₀H₆ONS₂Cl and C₂H₆OS groups, and the shortest contact between those is H–O at 1.72 Å. Between atoms other than H it is O–N at 2.75 Å.", "No moments survive from a start with parallel spins.", "The band gap is indirect, from the zone-boundary point k = (0.5, 0, 0) to the zone-boundary point k = (0, 0.5, 0). The least direct gap lies at the zone-boundary point k = (0, 0.5, −0.5). Here k is in the reciprocal axes of the conventional cell.", "In our tests on crystals of molecules, so narrow a gap in r²SCAN+rVV10 was typically 25 to 40% narrower than HSE06's, which may itself be too narrow."]}, "run_times": {"relaxation_and_ground_state": ["The learned potential PET-MAD, first guess at the structure, which DFT may not use (62 atoms): 48 s on 4 vCPUs (AMD EPYC).", "r²SCAN+rVV10 single point, 2 runs (62 atoms, 16 k-points, spin-polarised): 31 s each on 16 vCPUs (Intel Xeon).", "r²SCAN+rVV10 relaxation, 3 runs (62 atoms): from 21 s (64 k-points, 2 steps) to 55 s (16 k-points, 13 steps) on 16 vCPUs, summing to 2.1 min.", "r²SCAN+rVV10 single point with band energies, 2 runs (62 atoms, 16 k-points): 40 s (bands at 66 k-points) and 52 s (bands at 94 k-points) on 16 vCPUs (Intel Xeon).", "Together these used 78 vCPU-minutes."]}}